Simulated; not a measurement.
{"formula": "MgIn4", "space_group": "P4/mmm", "property": "electric field gradients and quadrupole couplings", "method": {"name": "r²SCAN", "program": "dft", "known_error": "In our tests on 74 crystals, 83 quadrupole couplings of various elements lay typically 10% from the measured ones, and within 25% four times in five, though small ones can be far off."}, "notes": ["The gradients are for atoms at rest. Vzz is the tensor's principal value of largest size. A coupling is the size of eQVzz/h, for the isotope's tabulated quadrupole moment Q (Stone, IAEA, INDC(NDS)-0833, 2021). A site's number counts its element's sites in the structure's order.", "Spin–orbit coupling is left out, which can move the gradients at and beside In. In our tests it moved some heavy elements' by next to nothing, and Bi's in Bi₂Se₃ by over half."], "caution": "Some of these results are doubtful; see the notes after them.", "values": {"sites": {"Mg1": {"Vzz_1e21_V_per_m2": 0.08, "asymmetry": 0.0, "isotope": "25Mg", "quadrupole_coupling_size_MHz": 0.369, "highest_NQR_line_MHz": 0.111}, "Mg2": {"Vzz_1e21_V_per_m2": 0.06, "asymmetry": 0.0, "isotope": "25Mg", "quadrupole_coupling_size_MHz": 0.29, "highest_NQR_line_MHz": 0.087}, "In1": {"Vzz_1e21_V_per_m2": 3.46, "asymmetry": 0.0, "Vzz_axis": "along c", "isotope": "115In", "quadrupole_coupling_size_MHz": 64.6, "highest_NQR_line_MHz": 10.8}, "In2": {"Vzz_1e21_V_per_m2": 2.12, "asymmetry": 0.0, "Vzz_axis": "along c", "isotope": "115In", "quadrupole_coupling_size_MHz": 39.5, "highest_NQR_line_MHz": 6.58}, "In3": {"Vzz_1e21_V_per_m2": 2.82, "asymmetry": 0.11, "Vzz_axis": "at right angles to c", "isotope": "115In", "quadrupole_coupling_size_MHz": 52.7, "highest_NQR_line_MHz": 8.77}, "In4": {"Vzz_1e21_V_per_m2": 4.82, "asymmetry": 0.0, "Vzz_axis": "along c", "isotope": "115In", "quadrupole_coupling_size_MHz": 89.9, "highest_NQR_line_MHz": 15.0}, "In5": {"Vzz_1e21_V_per_m2": 3.98, "asymmetry": 0.0, "Vzz_axis": "along c", "isotope": "115In", "quadrupole_coupling_size_MHz": 74.3, "highest_NQR_line_MHz": 12.4}, "In6": {"Vzz_1e21_V_per_m2": -1.98, "asymmetry": 0.07, "Vzz_axis": "at right angles to c", "isotope": "115In", "quadrupole_coupling_size_MHz": 36.9, "highest_NQR_line_MHz": 6.15}, "In7": {"Vzz_1e21_V_per_m2": 2.61, "asymmetry": 0.17, "Vzz_axis": "at right angles to c", "isotope": "115In", "quadrupole_coupling_size_MHz": 48.7, "highest_NQR_line_MHz": 8.1}}}, "structure": {"cell": {"a": 4.559, "c": 23.765}, "sites": [["Mg", "2g", 0, 0, 0.2047], ["Mg", "2g", 0, 0, 0.4017], ["In", "1a", 0, 0, 0], ["In", "1c", 0.5, 0.5, 0], ["In", "2e", 0, 0.5, 0.5], ["In", "2h", 0.5, 0.5, 0.2049], ["In", "2h", 0.5, 0.5, 0.4017], ["In", "4i", 0, 0.5, 0.106], ["In", "4i", 0, 0.5, 0.3029]], "relaxed_in": "r²SCAN", "starting_structure": "a guess, made by putting other elements into another crystal's structure, and relaxing or resizing it with learned potentials"}, "ground_state": {"method": "r²SCAN", "program": "dft", "energy_above_hull_meV_per_atom": 14, "magnetic_order": "none"}, "notes_on_the_results": {"notes": ["At In1, a coarser mesh of k-points changes the gradient by 7%.", "At In3, a coarser mesh of k-points changes the gradient by 20%.", "At In6, a coarser mesh of k-points changes the gradient by 21%.", "At In7, a coarser mesh of k-points changes the gradient by 14%.", "By Löwdin's projections, In1's p orbital along the axis of Vzz holds 0.52 electrons, and the two across it 0.57 each on average; In4's p orbital along the axis of Vzz holds 0.59 electrons, and the two across it 0.78 each on average; In5's p orbital along the axis of Vzz holds 0.60 electrons, and the two across it 0.77 each on average. These counts move charge from anions to cations, so they compare only between sites with like neighbours, and to about 0.03 electron. In our tests an imbalance of under 0.2 electron followed the gradient poorly.", "At Mg1 and Mg2, a coarser mesh of k-points may change the gradient by up to a quarter, or by 0.04 × 10²¹ V/m² where it is small."]}, "run_times": {"this_property": ["r²SCAN single point with electric field gradients, 2 runs (20 atoms): 15 s (256 k-points) and 27 s (392 k-points) on 16 vCPUs (AMD EPYC).", "r²SCAN single point (20 atoms, 196 k-points): 24 s on 16 vCPUs (AMD EPYC).", "Together these used 18 vCPU-minutes."]}}